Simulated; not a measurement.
{"formula": "YAsO4", "space_group": "I4_1/amd", "property": "point defect", "of": {"defect": "Y on As's site"}, "method": {"name": "HSE06 supercell at one k-point, with the atoms held where r²SCAN left them after a search in PBEsol, and corrected for its size", "program": "VASP 6.6.1, with our DFT code for the band gap and the permittivities, and pydefect 0.10.1 for the correction", "known_error": "This sort of defect wasn't checked systematically, but donors' levels deeper than 0.1 eV were 0.3 eV from measured ones on average, and anion vacancies' 0.5 eV; it binds localised holes less deeply than our study in r²SCAN, by up to 2 eV in the widest gaps."}, "notes": ["Charges from +4 to −2 were calculated, in a supercell of 48 atoms whose images lie 9.5 Å apart. There, at one mean-value k-point, away from Γ, VASP relaxed 31 defect structures with PBEsol, and then, with r²SCAN, the best at each charge that the defect held. A relaxation stops, often at its first step in the second functional, once it is predicted to gain under 4 meV more in the first or 8 meV in the second, and that gain is counted. One that runs out of steps may have up to 50 meV left. The size correction (after Kumagai and Oba) uses a static permittivity of 8.9 to 10.2 by axis.", "The remaining notes are on the crystal's structure and ground state.", "The gap in r²SCAN is typically 20 to 30% too narrow, by our tests."], "caution": "Some of these results are doubtful; see the notes after them.", "values": {"host_band_gap_eV": 6.11, "stable_charges": null, "transition_levels": [{"charges": "+4/+3", "above_valence_band_eV": 0.29, "below_conduction_band_eV": 5.82}, {"charges": "+3/+1", "above_valence_band_eV": null, "below_conduction_band_eV": null}, {"charges": "+1/-2", "above_valence_band_eV": null, "below_conduction_band_eV": null}]}, "structure": {"origin_choice": 2, "cell": {"a": 7.067, "c": 6.297}, "sites": [["Y", "4a", 0, 0.75, 0.125], ["As", "4b", 0, 0.25, 0.375], ["O", "16h", 0, 0.0686, 0.2008]], "relaxed_in": "r²SCAN", "starting_structure": "a calculated one from the Materials Project"}, "ground_state": {"method": "r²SCAN", "program": "our DFT code", "energy_above_hull_meV_per_atom": 0, "magnetic_order": "none"}, "notes_on_the_results": {"notes": ["VASP then ran HSE06 on eight of the defect's structures and on the perfect cell, with the atoms held. Those are the states that were stable in r²SCAN or might become so, and the hybrid hasn't tested any other charge. The valence-band top is the perfect cell's highest level, moved by r²SCAN's step from its k-point to the true top, and the gap of 6.1 eV is HSE06's by our DFT code.", "The study in r²SCAN has these doubts. The closed shell at a charge of 0 came out unstable beside a stable open one, from whose structure it wasn't started. So a lower form or spin of it may have been missed, and its energy and levels aren't settled. By this method a hole also traps itself in the perfect crystal, by 0.55 eV, so no more than the rest of its depth binds it to the defect. The hybrid ran only on its structures, so a level beside a charge of 0 isn't settled here either.", "At a charge of +2 it was run only without spin, between two states that have spin. So a lower state there may have been missed, and the level that skips it isn't settled.", "As the Fermi level rises through the gap, the defect's charge seems to go from +4 to +3, then +1, then −2. (+4/+3) lies 0.29 eV above the valence-band top and 5.82 eV below the conduction-band bottom. (+3/+1) isn't settled, and came out 1.02 eV above the valence-band top and 5.09 eV below the conduction-band bottom. It takes more than one electron at once, but there the charge +2 lies 0.08 eV higher, so near that a negative U isn't shown. (+1/−2) isn't settled, and came out 2.50 eV above the valence-band top and 3.62 eV below the conduction-band bottom. It takes more than one electron at once (negative U), and there the charge 0 lies 0.40 eV higher and −1 lies 0.14 eV higher.", "Counting from the valence-band top, the study from r²SCAN's energies, in the same gap, has (+4/+3) at 0.12 eV; (+3/+2) at 0.98 eV; (+2/+1) at 1.04 eV; (+1/−1) unsettled at 2.27 eV; (−1/−2) at 2.78 eV. That study's energy at a charge of −1 isn't plain r²SCAN's, whose self-interaction tends to spread a carrier. The trapped hole's energy is taken from its orbital, as calculated in the same structure without that carrier. Not all of that study's levels are settled.", "At a charge of −2, it has 4 O at 2.06 Å, where As had 4 O at 1.69 Å. At a charge of +1, with one unpaired electron and 92% of the atoms' spin on two O, it has 5 O at 2.05 to 2.41 Å, where As had 4 O at 1.69 Å (of which 1 O is now 2.51 Å away), and lies 1.5 Å off the site, and one O atom has moved 1.7 Å off its site, and two O have formed a bond of 1.35 Å. At a charge of +3, with one unpaired electron and 87% of the atoms' spin on two O, it has 4 O at 2.00 to 2.30 Å, where As had 4 O at 1.69 Å (of which 2 O are now 2.60 to 2.82 Å away), and lies 2.1 Å off the site, and one O atom has moved 1.9 Å off its site, and two O have formed a bond of 1.31 Å. At a charge of +4, it has 8 O at 2.26 to 2.47 Å, where As had 4 O at 1.69 Å, and lies 2.0 Å off the site, and 2 O atoms have moved 1.5 Å off their sites, and two O have formed a bond of 1.41 Å.", "At a charge of +3, HSE06 leaves a force of 1.7 eV/Å, net of any in the perfect cell, on an atom, so that state might gain up to some tenths of an eV by relaxing. With self-interaction taken out, the study in r²SCAN traps a hole 2.78 eV from the valence-band top, at a charge of −1. Methods can differ by half an eV or more on such a carrier, even on one structure.", "That near the valence-band top, and at so high a charge, (+4/+3) may not lie in the gap at all, given the error of the correction for the cell's size.", "At a charge of +3 and +4 it has moved so far that it is really an interstitial beside a vacancy. This Y has no valence electron left to give once the defect's charge is −2, so at +4 the further holes are on the host's atoms. Only the nearest neighbours are listed, so longer bonds may be left out.", "In the study in r²SCAN, the last hole at a charge of +4 is bound hardly more deeply, if at all, than one that traps itself in the perfect crystal, which gains 0.55 eV with its self-interaction avoided. So it may belong or pass to the host, and that charge may not be stable. HSE06 often makes so wide a gap too narrow, by a few tenths of an eV or, in the widest, by over 2 eV, so levels may lie further from one edge or both than is given, and one just inside the true gap may be missed."]}, "run_times": {"this_property": ["Our DFT code, r²SCAN single point (12 atoms, 4×4×4 k-mesh): 3 s on 4 vCPUs (Intel Xeon 6975P-C).", "Our DFT code, HSE06 single point with band energies (12 atoms, 32 k-points, bands at 2 k-points): 23 s on 16 vCPUs (AMD EPYC).", "Our DFT code, r²SCAN single point with band energies (12 atoms, 5×5×5 k-mesh, bands at 4 k-points): 7 s on 4 vCPUs (AMD EPYC).", "Our DFT code, r²SCAN DFPT Γ-point phonons, permittivity and Born charges with their ground state (12 atoms, 4×4×4 k-mesh, further k-points of its own for the field's response): 17 s on 16 vCPUs (AMD EPYC).", "pydefect, finite-size charge corrections, 45 runs: 1 to 3 s each on 4 vCPUs, summing to 96 s.", "Its runs, timed or not, include those on the perfect crystal, and the semilocal search for the defect's structures."]}}